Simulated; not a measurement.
{"formula": "La2RuPN", "space_group": "P4/nmm", "property": "electric field gradients and quadrupole couplings", "method": {"name": "r²SCAN", "program": "dft", "known_error": "In our tests on 74 crystals, 83 quadrupole couplings of various elements lay typically 10% from the measured ones, and within 25% four times in five, though small ones can be far off."}, "notes": ["The gradients are for atoms at rest. Vzz is the tensor's principal value of largest size. A coupling is the size of eQVzz/h, for the isotope's tabulated quadrupole moment Q (Stone, IAEA, INDC(NDS)-0833, 2021). A site's number counts its element's sites in the structure's order."], "caution": "Some of these results are doubtful; see the notes after them.", "structure": {"origin_choice": 2, "cell": {"a": 3.98, "c": 12.577}, "sites": [["La", "2c", 0.25, 0.25, 0.1978], ["La", "2c", 0.25, 0.25, 0.5923], ["Ru", "2a", 0.75, 0.25, 0], ["P", "2c", 0.25, 0.25, 0.9016], ["N", "2c", 0.25, 0.25, 0.4068]], "relaxed_in": "r²SCAN", "starting_structure": "a calculated one from the Alexandria database"}, "values": {"sites": {"La1": {"Vzz_1e21_V_per_m2": -21.1, "asymmetry": 0.0, "isotope": "139La", "quadrupole_coupling_size_MHz": 105, "highest_NQR_line_MHz": 22.6}, "La2": {"Vzz_1e21_V_per_m2": 3.22, "asymmetry": 0.0, "isotope": "139La", "quadrupole_coupling_size_MHz": 16.0, "highest_NQR_line_MHz": 3.43}, "Ru": {"Vzz_1e21_V_per_m2": 3.1, "asymmetry": 0.0, "isotope": "101Ru", "quadrupole_coupling_size_MHz": 34.5, "highest_NQR_line_MHz": 10.3}, "P": {"Vzz_1e21_V_per_m2": -0.74, "asymmetry": 0.0}, "N": {"Vzz_1e21_V_per_m2": -2.93, "asymmetry": 0.0, "Vzz_axis": "along c (towards a neighbouring La)", "isotope": "14N", "quadrupole_coupling_size_MHz": 1.45, "highest_NQR_line_MHz": 1.09}}}, "ground_state": {"method": "r²SCAN", "program": "dft", "energy_above_hull_meV_per_atom": 108, "magnetic_order": "none"}, "notes_on_the_results": {"notes": ["By Löwdin's projections, N's p orbital along the axis of Vzz holds 1.41 electrons, and the two across it 1.35 each on average. These counts move charge from anions to cations, so they compare only between sites with like neighbours, and to about 0.03 electron. In our tests an imbalance of under 0.2 electron followed the gradient poorly.", "At La1, La2, Ru and P, a coarser mesh of k-points may change the gradient by up to a quarter, or by 0.04 × 10²¹ V/m² where it is small."]}, "run_times": {"this_property": ["r²SCAN single point with electric field gradients, 2 runs (10 atoms): 6 s (972 k-points) and 18 s (2,048 k-points) on 16 vCPUs (AMD EPYC).", "r²SCAN single point (10 atoms, 486 k-points): 16 s on 4 vCPUs (AMD EPYC).", "Together these used 7.5 vCPU-minutes."]}}